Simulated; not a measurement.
{"formula": "SrY2S4", "space_group": "Pnma", "property": "lattice thermal conductivity", "of": {"temperature_K": 300}, "method": {"name": "the phonons' Boltzmann equation with three-phonon, four-phonon and isotope scattering, and wave-like tunnelling between branches, on forces from r²SCAN", "program": "The DFT code, phono3py 4.13 and FourPhonon 1.3, with our own scripts for the force constants", "known_error": "In our test of r²SCAN near 300 K on 44 crystals that are bonded in three dimensions, it lay typically 13% above single crystals' measured values and 50% above polycrystals', and one in ten was off by a factor of 2."}, "notes": ["The crystal is taken as perfectly ordered, and any mixing of its elements on one kind of site, as in a solid solution, would usually lower the conductivity, and greatly if their masses differ widely.", "The conductivity is a mean over directions, for the perfect lattice as it is at 0 K, whether or not that survives to this temperature.", "The force constants were fitted to the forces in 50 randomly displaced supercells, with Born charges found by perturbation theory with r²SCAN.", "The strongest bonds set the cubic forces' share, which says little of a loosely held atom.", "The carriers' medians are weighted by the heat that each mode carries, and that of the free path needn't be the product of the other two. These medians follow whichever modes still carry the heat, so more scattering can raise them.", "The carriers' speed along a direction is only its part that way, and the figures that name no direction are of the mean.", "Branches are counted from the lowest at each wavevector.", "The phonons' mesh has 195 wavevectors, and a listed mode's share of the heat is that of all its equivalent wavevectors together. The modes nearest Γ also stand for the longer waves that the mesh misses, so their shares, and those of the lowest frequencies, depend on the mesh.", "Tunnelling between branches is in the conductivity, and is left out of the shares of the heat and of the medians.", "The grains' walls are taken to scatter every phonon. The values by axis within one grain have the bulk crystal's tunnelling.", "An element's sites are numbered in the order in which the structure lists them.", "Wavevectors q are in the reciprocal axes of the conventional cell.", "The remaining notes are on the crystal's structure and ground state.", "The gap in r²SCAN is typically 20 to 30% too narrow, by our tests."], "structure": {"cell": {"a": 12.039, "b": 3.992, "c": 14.347}, "sites": [["Sr", "4c", 0.2419, 0.25, 0.162], ["Y", "4c", 0.0666, 0.25, 0.3894], ["Y", "4c", 0.0817, 0.25, 0.8994], ["S", "4c", 0.0866, 0.25, 0.578], ["S", "4c", 0.2933, 0.25, 0.8257], ["S", "4c", 0.3707, 0.25, 0.5275], ["S", "4c", 0.4763, 0.25, 0.2842]], "relaxed_in": "r²SCAN", "starting_structure": "a calculated one from the Materials Project"}, "values": {"conductivity_W_per_m_K": 2.5, "conductivity_by_axis_W_per_m_K": {"a": 1.5, "b": 3.9, "c": 2.1}, "isotopically_pure_conductivity_W_per_m_K": 2.5, "conductivity_in_100_nm_grains_W_per_m_K": 1.8, "conductivity_by_axis_within_one_100_nm_grain_W_per_m_K": {"a": 1.1, "b": 3.0, "c": 1.5}, "frequency_below_which_heat_is_carried_in_100_nm_grains_cm-1": {"50%": 65, "90%": 160}, "percent_of_heat_by_the_lowest_three_branches_in_100_nm_grains": 38, "lattice_thermal_diffusivity_mm2_per_s": 1.6, "isochoric_heat_capacity_MJ_per_m3_K": 1.56, "heat_carriers": {"median_free_path_nm": 25, "median_speed_km_per_s": 2.6, "median_lifetime_ps": 7.8, "percent_of_heat_capacity_that_carries_half_the_heat": 0.79}, "heat_carriers_along_the_best_direction": {"median_speed_km_per_s": 2.0, "median_lifetime_ps": 5.3, "percent_of_heat_capacity_that_carries_half_the_heat": 1.0}, "heat_carriers_along_the_worst_direction": {"median_speed_km_per_s": 1.9, "median_lifetime_ps": 10, "percent_of_heat_capacity_that_carries_half_the_heat": 0.37}, "frequency_below_which_heat_is_carried_cm-1": {"50%": 51, "90%": 134}, "percent_of_heat_by_frequency_cm-1": {"0 to 40": 36, "40 to 60": 21, "60 to 80": 13, "80 to 100": 9, "100 to 120": 9, "120 to 140": 3, "140 to 160": 2, "160 to 180": 2, "over 180": 5}, "percent_of_heat_by_branch": {"1": 14, "2": 21, "3": 13, "4": 5, "5": 6, "6": 5, "7 to 84": 35}, "modes_that_carry_the_most_heat": [{"branch": 3, "at": "q = (0, 1/13, 0)", "equivalent_wavevectors": 2, "frequency_cm-1": 38, "speed_km_per_s": 5.7, "lifetime_ps": 44, "percent_of_heat": 7.0}, {"branch": 2, "at": "q = (1/5, 1/13, 1/3)", "equivalent_wavevectors": 8, "frequency_cm-1": 35, "speed_km_per_s": 3.0, "lifetime_ps": 28, "percent_of_heat": 4.0}, {"branch": 2, "at": "q = (0, 1/13, 1/3)", "equivalent_wavevectors": 4, "frequency_cm-1": 32, "speed_km_per_s": 3.0, "lifetime_ps": 41, "percent_of_heat": 3.4}, {"branch": 6, "at": "q = (1/5, 1/13, 1/3)", "equivalent_wavevectors": 8, "frequency_cm-1": 61, "speed_km_per_s": 4.7, "lifetime_ps": 7.9, "percent_of_heat": 2.8}, {"branch": 4, "at": "q = (0, 0, 1/3)", "equivalent_wavevectors": 2, "frequency_cm-1": 44, "speed_km_per_s": 5.0, "lifetime_ps": 16, "percent_of_heat": 2.7}, {"branch": 3, "at": "q = (1/5, 1/13, 0)", "equivalent_wavevectors": 4, "frequency_cm-1": 45, "speed_km_per_s": 5.1, "lifetime_ps": 12, "percent_of_heat": 2.5}, {"branch": 5, "at": "q = (1/5, 0, 1/3)", "equivalent_wavevectors": 4, "frequency_cm-1": 50, "speed_km_per_s": 4.7, "lifetime_ps": 11, "percent_of_heat": 2.3}, {"branch": 5, "at": "q = (0, 1/13, 1/3)", "equivalent_wavevectors": 4, "frequency_cm-1": 57, "speed_km_per_s": 5.3, "lifetime_ps": 7.6, "percent_of_heat": 2.0}], "heat_capacity_weighted_anharmonic_linewidth_percent_of_frequency": 1.9, "cubic_forces_at_classical_thermal_displacements_percent_of_harmonic": 17, "four_phonon_percent_of_heat_carrying_phonons_scattering": 11, "tunnelling_percent_of_conductivity": 10}, "ground_state": {"method": "r²SCAN", "program": "dft", "energy_above_hull_meV_per_atom": 0, "magnetic_order": "none"}, "notes_on_the_results": {"notes": ["The conductivity would be 13% higher without four-phonon scattering, and 1% lower in the relaxation-time approximation.", "Our own correction for the longest sound waves, which phono3py's mesh samples poorly, gives 15% of the conductivity.", "Tunnelling isn't calculated again for the mean values without four-phonon scattering, with one isotope of each element and in grains, but is held at 0.25 W/(m K).", "By the fitted force constants, the lowest optical mode at Γ is 49 cm⁻¹, moving the atoms mostly along a, with 51% of its kinetic energy on Y (32% on Y1 and 18% on Y2), 31% on S (14% on S4) and 18% on Sr; and the lowest mode of the waves that double the cell, at q = (0, 0, 1/2), is 30 cm⁻¹, moving the atoms mostly along a, with 46% of its kinetic energy on Y (25% on Y1 and 21% on Y2), 32% on S and 22% on Sr. Under 40 cm⁻¹ the fit can be off by tens of cm⁻¹, and can hide a weak instability.", "A separate calculation of its harmonic spectrum, by frozen waves, found no imaginary mode at its own wavevectors."]}, "run_times": {"this_property": ["Drawing of randomly displaced supercells: 1 s on 4 vCPUs (AMD EPYC).", "r²SCAN single point, 54 runs: from 14 s (112 atoms, 2 k-points) to 1.8 min (140 atoms, 2×2×2 k-mesh) on 16 vCPUs (AMD EPYC), summing to 30 min.", "r²SCAN DFPT permittivity and Born charges with their ground state (28 atoms, 24 k-points, further k-points of its own for the field's response): 78 s on 16 vCPUs (AMD EPYC).", "phono3py and FourPhonon, phonon Boltzmann transport with three-phonon scattering and randomly sampled four-phonon processes, after a fit of force constants to given forces (28 atoms, 195 three-phonon q-points): 6.5 min on 16 vCPUs (AMD EPYC).", "Together these used 10 vCPU-hours."]}}